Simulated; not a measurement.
{"formula": "SnV4O12", "space_group": "C2", "property": "surface energy and band edges", "of": {"face": "(1 0 0)", "termination": "2 O (out of 3 O), with O at 0.15 Å, O at 0.31 Å, V at 0.60 Å, V at 0.72 Å, O (out of 3 O) at 2.27 Å and O at 2.40 Å beneath it as cut"}, "method": {"name": "r²SCAN on a slab, with HSE06 for the band edges that are marked so", "program": "dft", "known_error": "In our tests on ten faces, ionisation energies were on average 0.4 eV off in HSE06 and 0.8 in r²SCAN, and up to 1.1 and 1.7 too low (MgO), and seven faces' affinities 0.3 and 0.4 eV off on average, and up to 0.9 and 1.2; the surface energy is untested."}, "notes": ["The band edges are the crystal's own, and leave out the face's states in the gap.", "The cut isn't flat, but goes round some atoms.", "The cut breaks 3.8 Sn–O (2.07 Å) bonds per nm², for the two new faces together.", "The slab is bare and stoichiometric. A learned potential (PET-OMat) chose its cut and starting positions, from which r²SCAN relaxed it, with its middle held. A reconstruction may have been missed.", "The values leave out spin–orbit coupling.", "The remaining notes are on the crystal's structure and ground state.", "In our tests on thirteen oxides of pentavalent V, the gap in r²SCAN was from 13% narrower than the measured one to 30% wider, and more often wider."], "caution": "Some of these results are doubtful; see the notes after them.", "values": {"surface_energy_J_per_m2": 0.49, "ionisation_energy_eV": 9.64, "electron_affinity_eV": 6.58, "ionisation_energy_hse06_eV": 10.48, "electron_affinity_hse06_eV": 6.24, "gap_at_face_eV": 2.22, "filled_surface_states_above_valence_top_eV": 0.83, "tensile_surface_stress_averaged_over_directions_N_per_m": 0.3, "outer_atoms_move_out_from_slab_middle_A": {"O": {"least": -0.19, "greatest": 0.09}}}, "structure": {"cell": {"a": 10.219, "b": 8.897, "c": 5.867, "beta": 110}, "sites": [["Sn", "2a", 0, -0.0071, 0], ["V", "4c", 0.1966, 0.3287, 0.9781], ["V", "4c", 0.209, 0.5084, 0.4951], ["O", "4c", 0.1163, -0.0001, 0.3557], ["O", "4c", 0.1297, 0.8295, 0.9466], ["O", "4c", 0.1349, 0.4262, 0.7041], ["O", "4c", 0.1332, 0.1519, 0.9425], ["O", "4c", 0.1496, 0.4215, 0.198], ["O", "4c", 0.1667, 0.6805, 0.4633]], "relaxed_in": "r²SCAN", "starting_structure": "a calculated one from the Materials Project", "slab": {"atoms": 85, "thickness_A": 24.0, "surface_cell": {"a": 5.87, "b": 8.9, "gamma": 90.0}}}, "ground_state": {"method": "r²SCAN", "program": "dft", "energy_above_hull_meV_per_atom": 38, "magnetic_order": "none"}, "notes_on_the_results": {"notes": ["Relaxing moves O atoms by up to 1.1 Å, so the values are of a face that has rearranged, and may no longer end as it was cut."]}, "run_times": {"this_property": ["The learned potential PET-OMat, first guess at the structure, which DFT may not use (17 atoms): 12 s on 4 vCPUs (AMD EPYC).", "The learned potential PET-OMat, screening and relaxations of candidate slabs, 5 runs (at most 128 atoms): from 2.2 min (1 face) to 7.5 min (13 faces) on 16 vCPUs, summing to 20 min.", "r²SCAN relaxation in a fixed cell, 4 runs (cell with vacuum): from 23 s (34 atoms, 9 k-points, 7 steps) to 55 s (85 atoms, 6 k-points, 6 steps) on 16 vCPUs (AMD EPYC), summing to 2.5 min.", "r²SCAN single point, 13 runs: from 16 s (51 atoms, 6 k-points, cell with vacuum) to 5.9 min (102 atoms, 40 k-points, cell with vacuum) on 16 vCPUs (AMD EPYC), summing to 20 min.", "r²SCAN single point, 7 runs: from 13 s (17 atoms, 45 k-points) to 31 s (34 atoms, 9 k-points, cell with vacuum) on 4 vCPUs (AMD EPYC), summing to 2.4 min.", "r²SCAN single point with band energies, 2 runs (cell with vacuum): 37 s (51 atoms, 9 k-points, bands at 13 k-points) and 1.8 min (85 atoms, 12 k-points, bands at 22 k-points) on 16 vCPUs (AMD EPYC).", "r²SCAN single point with band energies, 2 runs (17 atoms, bands at 1 k-point): 11 s (30 k-points) and 13 s (36 k-points) on 4 vCPUs (AMD EPYC).", "HSE06 single point with band energies (17 atoms, 30 k-points, bands at 6 k-points): 29 s on 16 vCPUs (AMD EPYC).", "HSE06 single point, 2 runs (cell with vacuum): 19 s (34 atoms, 4 k-points) and 73 s (51 atoms, 6 k-points) on 16 vCPUs (AMD EPYC).", "Together these used 13 vCPU-hours.", "These runs were for 5 cuts of its faces together."]}}